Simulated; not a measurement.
{"formula": "Np3O8F2", "space_group": "P-1", "property": "band gap", "method": {"name": "HSE06, without phonons or spin–orbit coupling", "program": "dft", "known_error": "We have no test on such magnets, and in our tests on four magnetic dioxides of actinides HSE06 missed the measured gap by 0.3 eV on average."}, "notes": ["The least direct gap is taken within one spin.", "Spin–orbit coupling, which is left out, splits a partly filled f shell, and may change this gap markedly.", "Coordinates of k are in the reciprocal axes of the conventional cell.", "The remaining notes are on the crystal's structure and ground state.", "A partly filled 5f shell has several states in r²SCAN, and a calculation can end in one that is up to 0.1 eV per atom above the lowest, with another gap and another ranking of the magnetic orders.", "The ground state's moments on neptunium are the spins alone, without the orbital moments that spin–orbit coupling brings. The real moments on neptunium, and their order, may be quite different, or they may vanish.", "r²SCAN puts the filled 5f levels of neptunium too high and the empty ones too low, so the real gap may be much wider than r²SCAN's, as it was by 1.5 to 2 eV in our tests of three dioxides.", "r²SCAN+rVV10 can choose the wrong magnetic order, or give one to a crystal that really has none."], "caution": "The crystal's structure or ground state is in some doubt; see the notes after the results.", "values": {"band_gap_eV": 3.36, "gap_type": "indirect, but nearly direct", "valence_top_at": "zone-boundary point k = (0.5, 0.5, 0.5)", "conduction_bottom_at": "zone-boundary point k = (0, 0, 0.5)", "least_direct_gap_eV": 3.38, "least_direct_gap_at": "Γ", "band_gap_with_spin_orbit_eV": null}, "structure": {"cell": {"a": 6.185, "b": 6.271, "c": 6.019, "alpha": 89.81, "beta": 74.62, "gamma": 68.79}, "sites": [["Np", "1a", 0, 0, 0], ["Np", "2i", 0.3326, 0.409, 0.2205], ["O", "2i", 0.0487, 0.729, 0.1632], ["O", "2i", 0.2395, 0.4776, 0.522], ["O", "2i", 0.3269, 0.8515, 0.7763], ["O", "2i", 0.4399, 0.3531, 0.9048], ["F", "2i", 0.1683, 0.1422, 0.2253]], "relaxed_in": "r²SCAN+rVV10", "starting_structure": "a calculated one from the Alexandria database"}, "ground_state": {"method": "r²SCAN+rVV10", "program": "dft", "energy_above_hull_meV_per_atom": 73, "band_gap_eV": 1.29, "band_gap_with_spin_orbit_eV": 0.9, "magnetic_order": "ferrimagnetic", "kind_of_order_is_decided_in_this_method": false}, "notes_on_the_results": {"notes": ["Both edges belong to the majority spin.", "HSE06 with spin–orbit coupling isn't set up here for magnets. The change that the coupling makes in r²SCAN+rVV10 would leave a gap of 2.97 eV, but what it does to this partly filled shell there needn't hold in HSE06.", "The remaining notes are on the crystal's structure and ground state.", "The crystal's relaxation moved far from the starting structure.", "The magnetic order is undecided, since the lowest states are too close to rank with confidence."]}, "run_times": {"this_property": ["HSE06 single point with band energies, 2 runs (13 atoms, 36 k-points, bands at 7 k-points, spin-polarised): 2.5 to 3.3 min each on 16 vCPUs (AMD EPYC).", "PBEsol+U single point, 2 runs (13 atoms, 12 k-points, spin-polarised): 7 to 9 s each on 4 vCPUs (AMD EPYC).", "PBEsol+U search for the lowest filling of the orbitals (13 atoms, 12 k-points, spin-polarised, light settings): 26 s on 4 vCPUs (AMD EPYC).", "Together these used 96 vCPU-minutes."]}}